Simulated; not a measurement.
{"series": "Wet etching of GaCl₂(H₂O)–PH₂, with 3 further water molecules", "what_changes": "the etchant", "about": "These values are gathered from the members' own records, and the series may have further members that aren't given here. A pair of members is compared in the methods that have both. The methods disagree on it if two put it in opposite orders, each by more than any stated margin, and it's otherwise too close to tell if one is within that margin. Signs are counted likewise. A percentage is null where the mean size is within the margin. Agreement between methods doesn't show that they're right.", "quantities": [{"quantity": "the free-energy barrier at 25 °C, in kJ/mol, as the largest rise from the separate reactants, their complex or an intermediate", "methods_and_checks": ["Each cluster is a free molecule, whose name gives the bond that breaks after a dash, or as atoms 1 and 2 of its SMILES, and one step's rate isn't a film's etch rate. The functionals' values are def2-TZVPD single points by PySCF 2.15.1, in SMD water unless another continuum is named, on B3LYP-D4's structures, which a learned potential proposed, and with B3LYP-D4's vibrations. Any CCSD(T) is Psi4 1.11's DLPNO, with MP2's correction to the basis limit and ωB97M-V's solvation. The separate reactants are the cluster alone, and the etchant with its waters, each at 1 mol/L but for water, which is pure. Every method's barrier is along the path whose top is the lowest found by ωB97M-V, though it may start from a minimum beside that path, and every method's highest free energy is on that same path, which needn't be the lowest by the other methods. These calculations missed their check against measurements. ωB97M-V's barriers are 13 kJ/mol (17%) off on average for molecules in water, and order 49 of 53 clearly different pairs rightly, but its differences are about as far off as the measured ones are large. Against films' etch rates it's 27 kJ/mol (30%) off for Si, Ge and their compounds, and 44 (54%) too low for metals' oxides. It orders only 24 of 35 clear pairs of films rightly, and wrongly makes nitride faster than silica in dilute HF, and Ge slower than Si in H₂O₂.", "A metal starts with at most four neighbours here, fewer than it has in many solids, and so may react far more easily than its film. Its levels include its uptake of water, which is taken to be fast, so they aren't like for like with a nonmetal's. It can take up only the case's own few waters, which it shares with any second metal, so it may still have too few.", {"for": ["OH⁻", "H₃O⁺ (hydrolysis)"], "about": "Water's own path also runs in such a bath, so a barrier above water's doesn't mean that this etchant slows the step."}, {"for": ["HCl", "HBr"], "about": "The etchant's parts start together, and the cost of bringing them together from a dilute bath is left out."}, {"for": ["H₂O₂, as an oxidant"], "about": "In our oxidations by peroxides, ωB97M-V is on average 14 kJ/mol (about 12% of the barrier) above CCSD(T) at 100 highest saddles whose O–O is over 1.7 Å, by up to 49, but on average level with it at 292 shorter ones. So a barrier with a long O–O is probably too high, and its choice between two mechanisms with unlike O–O lengths is unreliable."}, {"for": ["H₂O₂, as an oxidant", "Br₂, as an oxidant"], "about": "The products' complex is the lowest oxidised form that was found, which may lie further steps beyond the last saddle."}], "members": [{"member": "water", "note": "Hydrolysis.", "ωB97M-V": 63.8, "PBE0-D3(BJ)": 50.9, "r²SCAN-D4": 45.6, "LC-ωPBE-D3(BJ)": 48.3, "ωB97M-V in C-PCM": 61.8}, {"member": "OH⁻", "note": "Hydrolysis.", "ωB97M-V": 107.7, "PBE0-D3(BJ)": 108.0, "r²SCAN-D4": 103.0, "ωB97M-V in C-PCM": 106.1}, {"member": "H₃O⁺ (hydrolysis)", "note": "Hydrolysis.", "ωB97M-V": 62.8, "PBE0-D3(BJ)": 44.5, "r²SCAN-D4": 43.3, "LC-ωPBE-D3(BJ)": 47.1, "ωB97M-V in C-PCM": 57.4}, {"member": "HF", "note": "Binding first.", "ωB97M-V": 45.3, "PBE0-D3(BJ)": 33.9, "r²SCAN-D4": 30.0, "LC-ωPBE-D3(BJ)": 32.0, "ωB97M-V in C-PCM": 39.7}, {"member": "H₃PO₄", "note": "Binding first.", "ωB97M-V": 49.9, "r²SCAN-D4": 35.8, "ωB97M-V in C-PCM": 54.1}, {"member": "HCl", "note": "Binding first. Its zero leaves out the coming together of Cl⁻ and H₃O⁺ from a dilute bath, whose free energy is +22 kJ/mol by ωB97M-V at 1 mol/L, from three waters round each. Its record lists a doubt.", "ωB97M-V": 39.0, "PBE0-D3(BJ)": 22.8, "r²SCAN-D4": 23.3, "LC-ωPBE-D3(BJ)": 22.9, "ωB97M-V in C-PCM": 35.0}, {"member": "HBr", "note": "Binding first. Its zero leaves out the coming together of Br⁻ and H₃O⁺ from a dilute bath, whose free energy is +25 kJ/mol by ωB97M-V at 1 mol/L, from three waters round each.", "ωB97M-V": 43.0, "PBE0-D3(BJ)": 26.5, "r²SCAN-D4": 26.2, "LC-ωPBE-D3(BJ)": 26.6, "ωB97M-V in C-PCM": 38.9}, {"member": "H₂O₂, as an oxidant", "note": "Oxidation in several steps. Its record lists a doubt.", "ωB97M-V": 101.2, "PBE0-D3(BJ)": 81.9, "r²SCAN-D4": 41.6, "LC-ωPBE-D3(BJ)": 115.2, "ωB97M-V in C-PCM": 88.9}, {"member": "Br₂, as an oxidant", "note": "Oxidation in several steps.", "ωB97M-V": 37.1, "PBE0-D3(BJ)": 21.7, "r²SCAN-D4": 13.6, "LC-ωPBE-D3(BJ)": 38.1, "ωB97M-V in C-PCM": 32.6}]}, {"quantity": "the path's highest free energy above the separate reactants at 25 °C, in kJ/mol", "methods_and_checks": ["Each cluster is a free molecule, whose name gives the bond that breaks after a dash, or as atoms 1 and 2 of its SMILES, and one step's rate isn't a film's etch rate. The functionals' values are def2-TZVPD single points by PySCF 2.15.1, in SMD water unless another continuum is named, on B3LYP-D4's structures, which a learned potential proposed, and with B3LYP-D4's vibrations. Any CCSD(T) is Psi4 1.11's DLPNO, with MP2's correction to the basis limit and ωB97M-V's solvation. The separate reactants are the cluster alone, and the etchant with its waters, each at 1 mol/L but for water, which is pure. Every method's barrier is along the path whose top is the lowest found by ωB97M-V, though it may start from a minimum beside that path, and every method's highest free energy is on that same path, which needn't be the lowest by the other methods. These calculations missed their check against measurements. ωB97M-V's barriers are 13 kJ/mol (17%) off on average for molecules in water, and order 49 of 53 clearly different pairs rightly, but its differences are about as far off as the measured ones are large. Against films' etch rates it's 27 kJ/mol (30%) off for Si, Ge and their compounds, and 44 (54%) too low for metals' oxides. It orders only 24 of 35 clear pairs of films rightly, and wrongly makes nitride faster than silica in dilute HF, and Ge slower than Si in H₂O₂.", "A metal starts with at most four neighbours here, fewer than it has in many solids, and so may react far more easily than its film. Its levels include its uptake of water, which is taken to be fast, so they aren't like for like with a nonmetal's. It can take up only the case's own few waters, which it shares with any second metal, so it may still have too few.", {"for": ["OH⁻", "H₃O⁺ (hydrolysis)"], "about": "Water's own path also runs in such a bath, so a barrier above water's doesn't mean that this etchant slows the step."}, {"for": ["HCl", "HBr"], "about": "The etchant's parts start together, and the cost of bringing them together from a dilute bath is left out."}, {"for": ["H₂O₂, as an oxidant"], "about": "In our oxidations by peroxides, ωB97M-V is on average 14 kJ/mol (about 12% of the barrier) above CCSD(T) at 100 highest saddles whose O–O is over 1.7 Å, by up to 49, but on average level with it at 292 shorter ones. So a barrier with a long O–O is probably too high, and its choice between two mechanisms with unlike O–O lengths is unreliable."}, {"for": ["H₂O₂, as an oxidant", "Br₂, as an oxidant"], "about": "The products' complex is the lowest oxidised form that was found, which may lie further steps beyond the last saddle."}], "members": [{"member": "water", "ωB97M-V": 59.1, "PBE0-D3(BJ)": 38.9, "r²SCAN-D4": 33.8, "LC-ωPBE-D3(BJ)": 40.8, "ωB97M-V in C-PCM": 52.2}, {"member": "OH⁻", "ωB97M-V": 43.3, "PBE0-D3(BJ)": 44.0, "r²SCAN-D4": 38.2, "ωB97M-V in C-PCM": 25.3}, {"member": "H₃O⁺ (hydrolysis)", "ωB97M-V": 62.8, "PBE0-D3(BJ)": 44.5, "r²SCAN-D4": 43.3, "LC-ωPBE-D3(BJ)": 47.1, "ωB97M-V in C-PCM": 57.4}, {"member": "HF", "ωB97M-V": 45.3, "PBE0-D3(BJ)": 30.5, "r²SCAN-D4": 25.0, "LC-ωPBE-D3(BJ)": 32.0, "ωB97M-V in C-PCM": 39.7}, {"member": "H₃PO₄", "ωB97M-V": 38.5, "r²SCAN-D4": 34.3, "ωB97M-V in C-PCM": 35.3}, {"member": "HCl", "ωB97M-V": 39.0, "PBE0-D3(BJ)": 22.8, "r²SCAN-D4": 22.1, "LC-ωPBE-D3(BJ)": 22.9, "ωB97M-V in C-PCM": 35.0}, {"member": "HBr", "ωB97M-V": 43.0, "PBE0-D3(BJ)": 26.5, "r²SCAN-D4": 26.2, "LC-ωPBE-D3(BJ)": 26.6, "ωB97M-V in C-PCM": 38.9}, {"member": "H₂O₂, as an oxidant", "ωB97M-V": 101.2, "PBE0-D3(BJ)": 81.9, "r²SCAN-D4": 41.6, "LC-ωPBE-D3(BJ)": 115.2, "ωB97M-V in C-PCM": 88.9}, {"member": "Br₂, as an oxidant", "ωB97M-V": 37.1, "PBE0-D3(BJ)": 11.9, "r²SCAN-D4": 4.4, "LC-ωPBE-D3(BJ)": 34.9, "ωB97M-V in C-PCM": 29.0}]}, {"quantity": "the free energy of the whole reaction with the neutral reagent, between separate molecules with no explicit water at 25 °C, in kJ/mol", "methods_and_checks": ["Each cluster is a free molecule, whose name gives the bond that breaks after a dash, or as atoms 1 and 2 of its SMILES, and one step's rate isn't a film's etch rate. The functionals' values are def2-TZVPD single points by PySCF 2.15.1, in SMD water unless another continuum is named, on B3LYP-D4's structures, which a learned potential proposed, and with B3LYP-D4's vibrations. Any CCSD(T) is Psi4 1.11's DLPNO, with MP2's correction to the basis limit and ωB97M-V's solvation. The separate reactants are the cluster alone, and the etchant with its waters, each at 1 mol/L but for water, which is pure.", "Against eight measured equilibria, ωB97M-V's net reactions are 28 kJ/mol (109%) too favourable for the four in which HF replaces a borate's OH, and 6 (47%) off on average for the rest.", {"for": ["HF"], "about": "Against the NBS tables (Wagman et al., J. Phys. Chem. Ref. Data 11, Suppl. 2, 1982), ωB97M-V in SMD hydrates a lone HF 14 kJ/mol (43%) too weakly, and a water 4 kJ/mol (16%) too strongly, which by itself makes the side with HF too high."}], "members": [{"member": "water", "ωB97M-V": -11.9, "PBE0-D3(BJ)": -0.9, "r²SCAN-D4": -11.4, "LC-ωPBE-D3(BJ)": -10.7, "CCSD(T)": -10.5, "ωB97M-V in C-PCM": -12.3}, {"member": "HF", "ωB97M-V": -45.7, "PBE0-D3(BJ)": -33.6, "r²SCAN-D4": -46.9, "LC-ωPBE-D3(BJ)": -45.3, "CCSD(T)": -40.7, "ωB97M-V in C-PCM": -42.8}, {"member": "H₃PO₄", "ωB97M-V": -40.7, "PBE0-D3(BJ)": -33.1, "r²SCAN-D4": -41.4, "LC-ωPBE-D3(BJ)": -43.0, "CCSD(T)": -38.2, "ωB97M-V in C-PCM": -45.5}, {"member": "HCl", "ωB97M-V": -69.5, "PBE0-D3(BJ)": -62.5, "r²SCAN-D4": -67.6, "LC-ωPBE-D3(BJ)": -67.6, "CCSD(T)": -66.5, "ωB97M-V in C-PCM": -66.0}, {"member": "HBr", "ωB97M-V": -75.3, "PBE0-D3(BJ)": -69.9, "r²SCAN-D4": -73.1, "LC-ωPBE-D3(BJ)": -73.7, "CCSD(T)": -72.8, "ωB97M-V in C-PCM": -71.9}, {"member": "H₂O₂, as an oxidant", "ωB97M-V": -326.3, "PBE0-D3(BJ)": -310.6, "r²SCAN-D4": -318.0, "LC-ωPBE-D3(BJ)": -326.7, "CCSD(T)": -333.8, "ωB97M-V in C-PCM": -324.9}, {"member": "Br₂, as an oxidant", "ωB97M-V": -190.9, "PBE0-D3(BJ)": -184.3, "r²SCAN-D4": -188.1, "LC-ωPBE-D3(BJ)": -192.0, "CCSD(T)": -185.3, "ωB97M-V in C-PCM": -186.5}], "agreement": {"margin": 4.0, "all methods": {"on_each_member's_sign": {"agree": 6, "disagree": 0, "too_close_to_tell": 1}, "on_each_pair's_order": {"agree": 20, "disagree": 0, "too_close_to_tell": 1}}, "PBE0-D3(BJ) against ωB97M-V": {"on_each_member's_sign": {"agree": 6, "disagree": 0, "too_close_to_tell": 1}, "on_each_pair's_order": {"agree": 20, "disagree": 0, "too_close_to_tell": 1}, "mean_difference": 9.34, "mean_absolute_difference_as_percent_of_the_mean_size": 8.6, "mean_absolute_difference_in_changes_between_members_as_percent_of_their_mean_size": 3.6}, "r²SCAN-D4 against ωB97M-V": {"on_each_member's_sign": {"agree": 7, "disagree": 0}, "on_each_pair's_order": {"agree": 21, "disagree": 0}, "mean_difference": 1.97, "mean_absolute_difference_as_percent_of_the_mean_size": 2.3, "mean_absolute_difference_in_changes_between_members_as_percent_of_their_mean_size": 2.9}, "LC-ωPBE-D3(BJ) against ωB97M-V": {"on_each_member's_sign": {"agree": 7, "disagree": 0}, "on_each_pair's_order": {"agree": 20, "disagree": 0, "too_close_to_tell": 1}, "mean_difference": 0.186, "mean_absolute_difference_as_percent_of_the_mean_size": 1.2, "mean_absolute_difference_in_changes_between_members_as_percent_of_their_mean_size": 1.5}, "CCSD(T) against ωB97M-V": {"on_each_member's_sign": {"agree": 7, "disagree": 0}, "on_each_pair's_order": {"agree": 20, "disagree": 0, "too_close_to_tell": 1}, "mean_difference": 1.79, "mean_absolute_difference_as_percent_of_the_mean_size": 3.6, "mean_absolute_difference_in_changes_between_members_as_percent_of_their_mean_size": 3.7}, "ωB97M-V in C-PCM against ωB97M-V": {"on_each_member's_sign": {"agree": 7, "disagree": 0}, "on_each_pair's_order": {"agree": 20, "disagree": 0, "too_close_to_tell": 1}, "mean_difference": 1.49, "mean_absolute_difference_as_percent_of_the_mean_size": 2.7, "mean_absolute_difference_in_changes_between_members_as_percent_of_their_mean_size": 2.9}}}]}